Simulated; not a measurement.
{"formula": "Ba2Rh2Ga", "space_group": "R-3m", "property": "electric field gradients and quadrupole couplings", "method": {"name": "r²SCAN+rVV10", "program": "dft", "known_error": "These runs use the DFT code's usual PAW data, as the ground state did."}, "notes": ["The gradients are for atoms at rest. Vzz is the tensor's principal value of largest size. A coupling is the size of eQVzz/h, for the isotope's tabulated quadrupole moment Q (Stone, IAEA, INDC(NDS)-0833, 2021)."], "caution": "Some of these results are doubtful; see the notes after them.", "values": {"sites": {"Ba": {"Vzz_1e21_V_per_m2": -3.11, "asymmetry": 0.0, "isotope": "137Ba", "quadrupole_coupling_size_MHz": 17.8, "highest_NQR_line_MHz": 8.89}, "Rh": {"Vzz_1e21_V_per_m2": 11.5, "asymmetry": 0.0}, "Ga": {"Vzz_1e21_V_per_m2": 7.82, "asymmetry": 0.0, "Vzz_axis": "along c", "isotope": "69Ga", "quadrupole_coupling_size_MHz": 32.3, "highest_NQR_line_MHz": 16.2}}}, "structure": {"cell": {"a": 4.359, "c": 28.316}, "sites": [["Ba", "6c", 0, 0, 0.4223], ["Rh", "6c", 0, 0, 0.3143], ["Ga", "3a", 0, 0, 0]], "relaxed_in": "r²SCAN+rVV10", "starting_structure": "a calculated one from the Alexandria database"}, "ground_state": {"method": "r²SCAN+rVV10", "program": "dft", "energy_above_hull_meV_per_atom": 16, "magnetic_order": "ferromagnetic", "kind_of_order_is_decided_in_this_method": false}, "notes_on_the_results": {"notes": ["By Löwdin's projections in the DFT code, Ga's p orbital along the axis of Vzz holds 0.75 electrons, and the two across it 0.75 each on average. These counts move charge from anions to cations, so they compare only between sites with like neighbours, and to about 0.03 electron. In our tests an imbalance of under 0.2 electron followed the gradient poorly.", "At Ba and Rh, a coarser mesh of k-points may change the gradient by up to a quarter, or by 0.04 × 10²¹ V/m² where it is small.", "The remaining notes are on the crystal's structure and ground state.", "The magnetic order is undecided, since a rougher run with opposed spins, which are slight within the atomic spheres, ended near or below parallel spins and wasn't followed up. DFT often gives a metal weak moments that the real one lacks, so this one's may not be real."]}, "run_times": {"this_property": ["r²SCAN+rVV10 single point with electric field gradients (5 atoms, 2,700 k-points, spin-polarised): 3.9 min on 4 vCPUs (Intel Xeon).", "r²SCAN+rVV10 single point with electric field gradients on a coarser k-mesh as a check (5 atoms, 1,350 k-points, spin-polarised): 88 s on 4 vCPUs (Intel Xeon).", "r²SCAN+rVV10 single point, 2 runs (5 atoms, 722 k-points, spin-polarised): 28 to 46 s each on 16 vCPUs (AMD EPYC).", "Together these used 41 vCPU-minutes."]}}